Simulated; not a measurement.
{"formula": "ZrAgInAl", "space_group": "Pmmm", "property": "relaxed structure and formation energy", "method": {"name": "r²SCAN", "program": "dft", "known_error": "On alloys and other crystals with few anions or none in our tests, it missed measured formation enthalpies by 0.05 eV per atom and volumes by 1.5% on average. Its competing phases and elements may have used any of our builds. Put on one zero, their energies agreed within 0.13 meV per atom in nine of ten, but about one magnetic run in fifty ended in another state."}, "notes": ["A learned potential took the relaxation's first steps, and DFT finished it. No distortion of lower symmetry was looked for, except any that an order of spins or orbitals brings, so the crystal may be unstable against one.", "The hull is built from a list of measured and predicted phases of these elements, in the same method. Most of those were relaxed by a learned potential and then loosely by DFT, which in a few left the potential's cell as it was.", "In our tests the cohesive energies of 22 transition metals missed by 0.4 eV per atom on average, and a compound carries its elements' errors in proportion.", "The states at the Fermi level are averaged over about 0.1 eV.", "Our list of phases has no other structure of this formula, so none was compared."], "values": {"formation_energy_eV_per_atom": -0.327, "energy_above_hull_meV_per_atom": 59, "cohesive_energy_eV_per_atom": 3.96, "band_gap_eV": 0.0, "states_at_fermi_level_per_eV_per_atom": 0.33, "unenhanced_sommerfeld_coefficient_mJ_per_K2_per_mol_of_atoms": 0.77, "density_g_per_cm3": 7.36, "volume_Å3_per_atom": 19.22, "magnetic_order": "none", "dimensions_of_bonding": 3, "is_polar": false, "nearest_neighbours_Å": {"Ag–In": 2.96, "Zr–Al": 2.96}, "neighbours": {"Zr": "4 Al at 2.96 Å, 4 In at 3.02 Å and 4 Ag at 3.05 Å [cuboctahedron]", "Ag": "4 In at 2.96 Å, 4 Al at 3.02 Å and 4 Zr at 3.05 Å [cuboctahedron]", "In": "4 Ag at 2.96 Å, 4 Zr at 3.02 Å and 4 Al at 3.05 Å [cuboctahedron]", "Al": "4 Zr at 2.96 Å, 4 Ag at 3.02 Å and 4 In at 3.05 Å [cuboctahedron]"}, "lowest_mixture_of_other_formulas": [{"formula": "ZrAgIn2", "space_group": "P4/mmm", "share_of_atoms": 0.5, "formation_energy_eV_per_atom": -0.317, "structure_is_from": "Alexandria"}, {"formula": "ZrAl2", "space_group": "P6_3/mmc", "share_of_atoms": 0.375, "formation_energy_eV_per_atom": -0.607, "structure_is_from": "the Materials Project"}, {"formula": "Ag", "share_of_atoms": 0.125}], "energy_above_that_mixture_meV_per_atom": 59}, "structure": {"cell": {"a": 4.126, "b": 4.234, "c": 4.401}, "sites": [["Zr", "1a", 0, 0, 0], ["Ag", "1g", 0, 0.5, 0.5], ["In", "1d", 0.5, 0, 0.5], ["Al", "1f", 0.5, 0.5, 0]], "relaxed_in": "r²SCAN", "before_relaxation": {"source": "a calculated one from the Alexandria database", "space_group": "Pmmm", "cell": {"a": 4.16, "b": 4.266, "c": 4.417}, "sites": [["Zr", "1a", 0, 0, 0], ["Ag", "1g", 0, 0.5, 0.5], ["In", "1d", 0.5, 0, 0.5], ["Al", "1f", 0.5, 0.5, 0]]}}, "notes_on_the_results": {"notes": ["The formation energy is relative to ω-Zr (lower in r²SCAN than its usual form), fcc Ag, tetragonal In and fcc Al.", "No lower state came from starting with parallel or opposed spins."]}, "run_times": {"relaxation_and_ground_state": ["The learned potential PET-MAD, first guess at the structure, which DFT may not use (4 atoms): 14 s on 4 vCPUs (AMD EPYC).", "r²SCAN single point, 10 runs: from 7 s (4 atoms, 400 k-points, light settings) to 23 s (8 atoms, 6×6×6 k-mesh, spin-polarised, light settings) on 4 vCPUs, summing to 2.2 min.", "r²SCAN relaxation (4 atoms, 490 k-points, 5 steps): 18 s on 4 vCPUs (Intel Xeon).", "r²SCAN relaxation (4 atoms, 2,662 k-points, 5 steps): 10 s on 16 vCPUs (AMD EPYC).", "r²SCAN single point with band energies (4 atoms, 588 k-points, bands at 452 k-points): 9 s on 4 vCPUs (AMD EPYC).", "Together these used 14 vCPU-minutes."]}}